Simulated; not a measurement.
{"step": "Mo(HI)(NH)* → Mo(NH)* + HI*", "face": "β-Mo₂N(001)", "about": "Part of a network of reactions for the thermal atomic layer deposition of Mo2N on itself. The slab was cut from the crystal at rev-vdW-DF2's lattice (a = 4.244, c = 7.987 Å), and is 10.3 Å thick, with its lowest 67% of atoms held and Mo and N outermost. In rev-vdW-DF2 it had the lowest surface energy of 12 endings with the film's own formula, of 8 low-index faces that aren't polar, each in its smallest cell. In rev-vdW-DF2's tests of this slab with Cl, CO and an adatom, a finer k-mesh than the energies' moved an energy of adsorption by up to 0.03 eV (1.3%), a wider cell (where the site was the same) by 0.01 eV (0.4%), and more held layers by 0.01 eV (0.6%), where the percentages are of those energies' mean size. In rev-vdW-DF2 3.5% of the bulk crystal's phonon modes are imaginary, down to 125i cm⁻¹, so it may distort, though this slab didn't. By that functional's static energies this ending would take up more N wherever the film is stable, so a lone fragment here binds to a face that would probably be partly covered. Vibrations are taken on a rigid slab, so by the reduced mass the stretch of a bond to one of its N, other than H's, can be a quarter or more too low. The film is taken to be this form of the crystal, though it may grow in another, or be amorphous.", "method": "Plane-wave PAW DFT in our DFT code. rev-vdW-DF2 made the structures and vibrations, from starts that learned potentials proposed, and r²SCAN+rVV10, optB88-vdW and RPBE are single points on those structures. optB88-vdW is close kin to rev-vdW-DF2, so their agreement shows little, and RPBE has no dispersion, so it binds large fragments too weakly. A star marks what is adsorbed. Each fragment is alone in its cell on a clean face, where a film that grows is crowded and rough. Energies are electronic, with no zero-point energy unless they say so. The slab is Mo72N36, with its lowest 72 atoms held, in a cell of 1.08 nm² by 27.5 Å, with a dipole correction. Its k-mesh is 2×2 shifted for structures and 3×3 shifted for energies, which are extrapolated from a Gaussian smearing of 0.2 eV. Each energy had a search for lower electronic states. rev-vdW-DF2's also tested for a magnet, and the other methods have spin only where it found one. Wavenumbers are with the slab held still, so by the reduced mass the stretch of a bond to one of its atoms is too low, by up to about half where that atom is much the lighter. Reactants and products are each at their lowest found, and apart, from runs that aren't among those timed here. Atoms count as bonded within 1.22 times the sum of their covalent radii plus 0.1 Å, and hollows of different stacking aren't told apart.", "search": "The learned potential PET-MAD began 18 scans and 40 guesses with the bonds half made, and refined the lowest, which it also tried at 24 other places. Another learned potential climbed from 32 copies of the lowest tops. DFT tried 3 of the lowest paths, and a lower one may exist. Moves between sites and conformers are taken to be faster than the step. One calculator jumped between all these structures, which is the likely cause of any warning on its trajectory's energy.", "known_errors": ["Against 15 barriers of small molecules on Ru, Rh, Ir and NiAl, derived from measurements (three are those of functionals that match molecular beams, one of them RPBE), the mean absolute error was 0.41 eV (46% of the mean size) in rev-vdW-DF2, 0.50 (55%) in r²SCAN+rVV10, 0.35 (39%) in optB88-vdW and 0.16 (18%) in RPBE. On average rev-vdW-DF2 put the 7 from the gas 0.56 eV (77%) too low, the 5 splittings on the surface 0.29 eV (31%) too low and the 3 recombinations 0.28 eV (22%) too high. In rev-vdW-DF2, 29 differences between them of over 0.2 eV (0.87 on average) were 58% off, and 86% had the right sign. So rev-vdW-DF2 missed our pass mark (0.2 eV and 25%, with differences under 50% off and 85% right in sign). RPBE met it. Trends between faces are barely tested. No measured case had a halogen, a precursor or a large ligand, or was on Mo or a silicide.", "In all 26 whole reactions that were checked against tabulated enthalpies (of metal halides, carbonyls and RuO₄), all four methods put the way from the gaseous precursor to the film too far uphill, by a mean 1.6 to 1.9 eV a molecule (47% to 57% of the mean size). Their spread doesn't show this error, and how it's shared among the steps is unknown.", "A random 162 steps were searched again on PET-MAD alone, about three times as hard and from another seed. In rev-vdW-DF2 its top was over 0.1 eV lower (about 14% of a typical barrier) in 24, and that much higher in 11. Only 10 of the lower ones were converged saddles that lead to the products, and those were at most 0.5 eV lower.", "As a test of the program alone, VASP made r²SCAN+rVV10 single points on the same structures for 1099 steps of smaller fragments without spin. Its barriers differed from our DFT code's by a mean 0.004 eV (0.6% of their mean size), and by at most 0.03."], "outcome": "The top is a saddle that was converged on DFT's forces, with a negative curvature along its mode. DFT relaxations from its two sides gave the structures before and after it. Those could stop at 0.05 eV/Å, so either may be a shelf and no true minimum.", "top_above_the_reactants_eV": {"rev-vdW-DF2": 0.37, "r²SCAN+rVV10": 0.44, "optB88-vdW": 0.37, "RPBE": 0.32, "range": "0.12 eV, 32% of their mean size (0.07 eV without RPBE)"}, "reaction_energy_eV": {"rev-vdW-DF2": 0.16, "r²SCAN+rVV10": 0.26, "optB88-vdW": 0.21, "RPBE": 0.28, "range": "0.12 eV, 53% of their mean size (0.10 eV without RPBE)", "signs": "agree"}, "rates": {"about": "By transition-state theory, at kT/h over the highest in free energy of the top and the two sides, with no tunnelling, diffusion or count of equivalent paths. Where two fragments meet, a constant is per site, and is to be multiplied by both coverages. The adsorbate's atoms vibrate harmonically on a rigid slab, with imaginary modes and those under 50 cm⁻¹ raised to that, which understates the entropy of what is loosely bound.", "°C": [200, 300, 400], "forward": {"rev-vdW-DF2_zero_point_change_to_the_top_eV": -0.04, "rev-vdW-DF2_prefactor_over_the_top_at_300_°C_per_s": "6.2e+12", "log10_rate_constant_per_s": {"rev-vdW-DF2": [9.2, 9.9, 10.3], "r²SCAN+rVV10": [8.5, 9.3, 9.8], "optB88-vdW": [9.2, 9.9, 10.3], "RPBE": [9.7, 10.3, 10.7], "range": [1.2, 1.0, 0.9], "range_without_RPBE": [0.7, 0.6, 0.5]}}, "backward": {"rev-vdW-DF2_zero_point_change_to_the_top_eV": 0.01, "rev-vdW-DF2_prefactor_over_the_top_at_300_°C_per_s": "1.8e+12", "log10_rate_constant_per_s": {"rev-vdW-DF2": [9.9, 10.3, 10.6], "r²SCAN+rVV10": [10.3, 10.6, 10.8], "optB88-vdW": [10.4, 10.7, 11.0], "RPBE": [11.6, 11.7, 11.8], "range": [1.7, 1.4, 1.2], "range_without_RPBE": [0.5, 0.4, 0.4]}}}, "in_rev-vdW-DF2": {"apart": {"Mo(HI)(NH)*": "Mo to 4 Mo; N to 2 Mo", "Mo(NH)*": "Mo to 4 Mo; N to 1 Mo", "HI*": "I to 2 Mo"}, "along_the_path": {"before": {"eV_against_the_top_on_the_structures_mesh": -0.16, "parting_Mo1–I2_Å": 2.78, "bonded": "Mo to 4 Mo; N to 1 Mo"}, "top": {"eV_against_the_top_on_the_structures_mesh": 0.0, "parting_Mo1–I2_Å": 3.19, "bonded": "Mo to 4 Mo; I to 2 Mo; N to 1 Mo"}, "after": {"eV_against_the_top_on_the_structures_mesh": -0.2, "parting_Mo1–I2_Å": 4.5, "bonded": "Mo to 4 Mo; I to 1 Mo; N to 1 Mo"}}, "at_the_top": {"bonds_to_the_slab_Å": {"Mo1–Mo(s)": [2.42, 2.67, 2.83, 2.98], "I2–Mo(s)": [3.17, 3.28], "N4–Mo(s)": [2.06]}, "own_bonds_Å": {"Mo1–I2": 3.19, "I2–H3": 1.73, "Mo1–N4": 1.89, "N4–H5": 1.03}, "bader_charge_e": -0.41, "bader_charges_e": {"Mo1": 0.54, "I2": -0.03, "H3": -0.13, "N4": -1.16, "H5": 0.36}, "work_function_eV": {"clean": 4.15, "with_it": 3.91}, "d_band_centre_of_the_bonded_atoms_when_clean_eV": -0.29, "largest_move_of_a_slab_atom_Å": 0.17, "wavenumbers_cm-1": "45i 36 62 75 123 184 196 313 343 378 438 623 691 1587 3329", "structure_Å": "Mo1 0.00 0.00 1.52; I2 -1.32 2.70 2.59; H3 -0.79 3.61 3.97; N4 -0.99 -1.58 1.83; H5 -0.90 -2.35 2.51; Mo(s) 1.68 1.05 -0.27; Mo(s) -1.28 -1.87 -0.18; Mo(s) 1.62 -1.78 -0.23; Mo(s) -1.32 1.03 -0.23; Mo(s) -1.32 4.06 -0.27"}}, "doubts": ["Some of these results are doubtful; see the notes after them."], "notes_on_the_results": {"doubts": ["Mo(NH)* had the program's warning on its electronic state: density in vacuum."]}, "run_times": ["a search for a fragment's poses with the learned potential PET-MAD (113 atoms): 550 s on 16 vCPUs (AMD EPYC).", "a search for a step's saddles with the learned potential PET-MAD (113 atoms): 2,041 s on 16 vCPUs (AMD EPYC).", "rev-vdW-DF2 search for a saddle and its ends in our DFT code, with the learned potential PET-MAD choosing the steps, 2 runs (113 atoms): 506 to 2,880 s each on 16 vCPUs (Intel Xeon).", "rev-vdW-DF2 relaxation of a slab in our DFT code (108 atoms): 56 s on 16 vCPUs (AMD EPYC).", "rev-vdW-DF2 single point on a slab in our DFT code, with a search for lower electronic states, 3 runs (108 to 113 atoms): 31 to 1,487 s each on 16 vCPUs (AMD EPYC, Intel Xeon).", "r²SCAN+rVV10 single point on a slab in our DFT code, with a search for lower electronic states, 2 runs (108 to 113 atoms): 203 to 227 s each on 16 vCPUs (AMD EPYC).", "optB88-vdW single point on a slab in our DFT code, with a search for lower electronic states, 2 runs (108 to 113 atoms): 57 to 95 s each on 16 vCPUs (AMD EPYC, Intel Xeon).", "RPBE single point on a slab in our DFT code, with a search for lower electronic states, 2 runs (108 to 113 atoms): 95 to 122 s each on 16 vCPUs (AMD EPYC, Intel Xeon).", "searches for saddles and their ends with a learned potential, and not DFT (113 atoms): 47 s on one shared H100.", "rev-vdW-DF2 force constants of an adsorbate by finite differences in our DFT code (113 atoms): 868 s on 16 vCPUs (Intel Xeon)."]}